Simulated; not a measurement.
{"formula": "La5Ge2Se2", "space_group": "Cmce", "property": "electric field gradients and quadrupole couplings", "method": {"name": "r²SCAN+rVV10", "program": "dft", "known_error": "In our tests on 74 crystals, 83 quadrupole couplings of various elements lay typically 10% from the measured ones, and within 25% four times in five, though small ones can be far off."}, "notes": ["The gradients are for atoms at rest. Vzz is the tensor's principal value of largest size. A coupling is the size of eQVzz/h, for the isotope's tabulated quadrupole moment Q (Stone, IAEA, INDC(NDS)-0833, 2021). A site's number counts its element's sites in the structure's order."], "caution": "Some of these results are doubtful; see the notes after them.", "values": {"sites": {"La1": {"Vzz_1e21_V_per_m2": 8.33, "asymmetry": 0.2, "Vzz_axis": "along a (towards a neighbouring Se)", "isotope": "139La", "quadrupole_coupling_size_MHz": 41.5, "highest_NQR_line_MHz": 8.85}, "La2": {"Vzz_1e21_V_per_m2": 5.58, "asymmetry": 0.21, "Vzz_axis": "at 75° to its shortest bond (to Se)", "isotope": "139La", "quadrupole_coupling_size_MHz": 27.8, "highest_NQR_line_MHz": 5.93}, "Ge": {"Vzz_1e21_V_per_m2": 9.05, "asymmetry": 0.32, "isotope": "73Ge", "quadrupole_coupling_size_MHz": 42.9, "highest_NQR_line_MHz": 7.09}, "Se": {"Vzz_1e21_V_per_m2": -3.02, "asymmetry": 0.64}}}, "structure": {"cell": {"a": 15.27, "b": 8.054, "c": 8.164}, "sites": [["La", "4a", 0, 0, 0], ["La", "16g", 0.1361, 0.1705, 0.3343], ["Ge", "8f", 0, 0.1279, 0.6279], ["Se", "8d", 0.1997, 0, 0]], "relaxed_in": "r²SCAN+rVV10", "starting_structure": "a calculated one from the Alexandria database"}, "ground_state": {"method": "r²SCAN+rVV10", "program": "dft", "energy_above_hull_meV_per_atom": 102, "magnetic_order": "none"}, "notes_on_the_results": {"notes": ["At Ge and Se, a coarser mesh of k-points may change the gradient by up to a quarter, or by 0.04 × 10²¹ V/m² where it is small."]}, "run_times": {"this_property": ["r²SCAN+rVV10 single point with electric field gradients, 2 runs (18 atoms): 34 s (200 k-points) and 44 s (448 k-points) on 16 vCPUs (Intel Xeon)."]}}